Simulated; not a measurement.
{"formula": "SrLa2SnO6", "space_group": "R3", "property": "relaxed structure and formation energy", "method": {"name": "r²SCAN", "program": "dft", "known_error": "On oxides and halides in our tests, it missed measured formation enthalpies by 0.07 eV per atom and volumes by 1% on average. Its competing phases and elements may have used any of our builds. Put on one zero, their energies agreed within 0.13 meV per atom in nine of ten, but about one magnetic run in fifty ended in another state."}, "notes": ["A learned potential took the relaxation's first steps, and DFT finished it. No distortion of lower symmetry was looked for, except any that an order of spins or orbitals brings, so the crystal may be unstable against one.", "The values with spin–orbit coupling rest on a further run, with no atom moved. All the others leave it out.", "The hull is built from a list of measured and predicted phases of these elements, in the same method. Most of those were relaxed by a learned potential and then loosely by DFT, which in a few left the potential's cell as it was.", "A label such as La1 counts that element's sites, in the structure's order.", "Our list of phases has no other structure of this formula, so none was compared.", "The gap in r²SCAN is typically 20 to 30% too narrow, by our tests."], "structure": {"cell": {"a": 6.012, "c": 15.074}, "sites": [["Sr", "3a", 0, 0, 0], ["La", "3a", 0, 0, 0.23], ["La", "3a", 0, 0, 0.7304], ["Sn", "3a", 0, 0, 0.5096], ["O", "9b", 0.0113, 0.7377, 0.6], ["O", "9b", 0.0568, 0.3443, 0.1094]], "relaxed_in": "r²SCAN", "before_relaxation": {"source": "a calculated one from the Alexandria database", "space_group": "R3", "cell": {"a": 6.039, "c": 15.419}, "sites": [["Sr", "3a", 0, 0, 0], ["La", "3a", 0, 0, 0.2267], ["La", "3a", 0, 0, 0.7286], ["Sn", "3a", 0, 0, 0.5112], ["O", "9b", 0.0047, 0.733, 0.6026], ["O", "9b", 0.0499, 0.3414, 0.1122]]}}, "values": {"formation_energy_eV_per_atom": -3.007, "energy_above_hull_meV_per_atom": 75, "cohesive_energy_eV_per_atom": 6.0, "band_gap_eV": 4.16, "gap_is_direct": false, "least_direct_gap_eV": 4.51, "density_g_per_cm3": 6.13, "volume_Å3_per_atom": 15.73, "magnetic_order": "none", "formation_energy_with_spin_orbit_eV_per_atom": -3.005, "band_gap_with_spin_orbit_eV": 4.16, "least_direct_gap_with_spin_orbit_eV": 4.51, "dimensions_of_bonding": 3, "is_polar": true, "nearest_neighbours_Å": {"Sn–O": 2.08, "La–O": 2.34, "Sr–O": 2.4}, "neighbours": {"Sr": "6 O (3 at 2.40 and 3 at 2.53 Å) [SrO₆ octahedron, angles 82 to 104°]", "La1": "6 O (3 at 2.34 and 3 at 2.65 Å)", "La2": "6 O (3 at 2.41 and 3 at 2.54 Å)", "Sn": "6 O (3 at 2.08 and 3 at 2.11 Å) [SnO₆ octahedron, angles 83 to 98°]", "O1": "1 Sn at 2.11 Å, 2 La at 2.34 and 2.54 Å and 1 Sr at 2.40 Å", "O2": "1 Sn at 2.08 Å, 2 La at 2.41 and 2.65 Å and 1 Sr at 2.53 Å"}, "shortest_distances_of_other_pairs_Å": {"La–Sn": 3.33, "Sr–La": 3.47}, "lowest_mixture_of_other_formulas": [{"formula": "La2O3", "space_group": "P-3m1", "share_of_atoms": 0.5, "formation_energy_eV_per_atom": -3.683, "structure_is_from": "the Materials Project"}, {"formula": "SrSnO3", "space_group": "Pnma", "share_of_atoms": 0.5, "formation_energy_eV_per_atom": -2.482, "structure_is_from": "the Materials Project"}], "energy_above_that_mixture_meV_per_atom": 75}, "notes_on_the_results": {"notes": ["Through its 6 O, Sr shares a face with 1 La, edges with 3 La, and corners with 3 La and 6 Sn. Through its 6 O, La1 shares a face with 1 Sr, edges with 3 Sn, and corners with 3 Sr and 6 La (La–O–La 116 to 123°). Through its 6 O, La2 shares a face with 1 Sn, edges with 3 Sr, and corners with 6 La (La–O–La 116 to 123°) and 3 Sn. Through its 6 O, Sn shares a face with 1 La, edges with 3 La, and corners with 6 Sr and 3 La.", "The formation energy is relative to fcc Sr (ferromagnetic in r²SCAN, unlike the real metal; the moments lower that metal by about 8 meV per Sr atom), double hcp La, grey Sn and O₂ molecules.", "No moments survive from a start with parallel spins.", "The band gap is indirect, from the zone-boundary point k = (0.5, 0, 0.5) to Γ. The least direct gap lies at Γ. Here k is in the reciprocal axes of the conventional cell."]}, "run_times": {"relaxation_and_ground_state": ["The learned potential PET-MAD, first guess at the structure, which DFT may not use (10 atoms): 20 s on 4 vCPUs (AMD EPYC).", "r²SCAN single point, 3 runs (10 atoms): from 8 s (50 k-points) to 18 s (6×6×6 k-mesh) on 4 vCPUs (AMD EPYC), summing to 38 s.", "r²SCAN relaxation (10 atoms, 4×4×4 k-mesh, 6 steps): 17 s on 4 vCPUs (AMD EPYC).", "r²SCAN single point with band energies, 2 runs (10 atoms, 4×4×4 k-mesh): 13 s (bands at 40 k-points) and 19 s (bands at 80 k-points) on 4 vCPUs (AMD EPYC).", "r²SCAN+SOC single point with band energies (10 atoms, 50 k-points, bands at 9 k-points): 10 s on 16 vCPUs (AMD EPYC).", "Together these used 9.8 vCPU-minutes."]}}